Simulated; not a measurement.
{"formula": "SrCu3P2", "space_group": "C2/m", "property": "orbital make-up of the electronic states", "method": {"name": "r²SCAN, with Löwdin's projections of the states", "program": "our DFT code", "known_error": "In our tests on 61 crystals, our DFT code and VASP agreed within 0.05 eV on a centre and 1 point on a share nine times in ten, but another choice of orbitals often changes a share by 10 to 60% of itself, and typically moves a centre by 0.1 eV, or by 0.3 for an early metal's d and 0.7 for a metal's p."}, "notes": ["Our DFT code projects the states on free atoms' orbitals, made orthogonal by Löwdin's method, and our own script averages over energy, so counts and shares are approximate.", "A shell's centre is the mean energy of the middle 80% of its filled states, over all its element's atoms, and its marks are the means around their 10% and 90% points. Its count includes its share of the bonds, so a formally empty shell has one too.", "Energies are from the Fermi level, and states are counted down to −12 eV, or −17 for P 3p. A shell may have gaps between its marks, so its centre is a mean and needn't be a level. Weight in a distant band can pull a mark far out, and the centre too.", "Densities of states are of both spins, and are converged to about 5%, except beside narrow peaks and in dips. Those at the Fermi level are averaged over about 0.1 eV, so beside a steep edge they take in its tail.", "The rest of the states lies in shells that aren't named, such as most elements' outer s, or in no orbital, as between the atoms. Most metals' empty p shells aren't projected on, so their neighbours' counts and shares take in part of that weight.", "The empty d shell of Sr is projected on for the shares, and not for the counts.", "The d shell of Sr is wide enough to take in part of the neighbours' states, so its weight at the Fermi level can be too high."], "values": {"filled_shells": {"Cu 3d": {"electrons_per_atom": 9.7, "centre_eV": -3.41, "lower_mark_eV": -4.9, "upper_mark_eV": -2.1}, "P 3p": {"electrons_per_atom": 4.3, "centre_eV": -3.93, "lower_mark_eV": -6.5, "upper_mark_eV": -1.0}}, "states_at_the_fermi_level_per_eV_per_atom": 0.2, "mean_states_per_eV_per_atom_in_ranges_from_the_fermi_level": {"−1.5 to 0 eV": 0.4, "−0.3 to 0 eV": 0.22, "0 to 0.3 eV": 0.21, "0 to 1.5 eV": 0.19}, "shares_at_the_fermi_level_percent": {"P 3p": 48, "Cu 3d": 25, "Sr 4d": 11, "the rest": 16}, "states_at_the_fermi_level_per_eV_per_atom_of_its_element": {"Sr 4d": 0.13, "Cu 3d": 0.1, "P 3p": 0.29}}, "structure": {"cell": {"a": 14.86, "b": 3.945, "c": 7.193, "beta": 113.83}, "sites": [["Sr", "4i", 0.1497, 0, 0.0665], ["Cu", "4i", 0.044, 0, 0.3778], ["Cu", "4i", 0.3127, 0, 0.5569], ["Cu", "4i", 0.4085, 0, 0.3413], ["P", "4i", 0.1879, 0, 0.6744], ["P", "4i", 0.4791, 0, 0.8102]], "relaxed_in": "r²SCAN", "starting_structure": "a calculated one from the Alexandria database"}, "ground_state": {"method": "r²SCAN", "program": "our DFT code", "energy_above_hull_meV_per_atom": 0, "magnetic_order": "none"}, "notes_on_the_results": {"notes": ["Within 1.5 eV of the Fermi level the density of states, per eV and atom and averaged over about 0.1 eV, is highest (0.62) at −1.40 eV. Within 1.5 eV of the Fermi level it is lowest (0.054) at +1.00 eV."]}, "run_times": {"this_property": ["Our DFT code, r²SCAN single point with density of states, 2 runs (12 atoms, 486 k-points, 2,890-point k-mesh for the density of states): 90 to 97 s each on 16 vCPUs (AMD EPYC).", "Of these, the runs added for the analysis of the shells (methods run: r²SCAN) used 26 vCPU-minutes.", "Of these, the runs added for the analysis of the Fermi level (methods run: r²SCAN) used 24 vCPU-minutes.", "A calculation may also rest on runs that weren't added for it."]}}